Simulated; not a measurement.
{"material": "YAg on GaN(000-1)", "family": "contacts to nitride semiconductors", "design": {"semiconductor": "GaN", "face": "(000-1)", "contact": "YAg"}, "name": "YAg on GaN(000-1)", "semiconductor": "GaN", "semiconductor_face": "(000-1)", "contact": "YAg", "contact_structure": "relaxed from COD 1509564", "contact_space_group": "Pm-3m", "spin": "none, so any magnetic order is left out", "terminating_element": null, "segregated_element": null, "method": "Periodic cells of alternating semiconductor and contact, each with two interfaces and its own orientation of the contact, which takes the strain. The learned potential PET-MAD chose each cell's endings and arrangement. Our DFT code then relaxed all but the semiconductor's middle in r²SCAN (PAW, 480 eV). A barrier joins r²SCAN's Fermi level to the bulk's HSE06 band edges through the electrostatic potential in that middle, with spin–orbit coupling in the valence edge. It is the named face's, and the interface energy is the mean of that face's and the opposite one's. The interface energy is against the bulk semiconductor and the strained contact, whose strain energy is the learned potential's, at the chemical potentials given, which are in the middle of any range that is left free, and against the pure element for any added atoms. That with no reservoir has each cell at the potentials that favour it least, of those that the two crystals allow. A relaxation has settled once its forces are under 0.12 eV/Å and the next step promises under 0.03 eV, or once they are under 0.35 eV/Å and two steps have gained under 0.03 eV.", "check_against_measurements": {"summary": "This method failed its comparison with measurements on such contacts. Against published electron barriers of 13 contacts on GaN and AlN, it was 1.16 eV off (root mean square), though studies of n-type and p-type layers differ by more than that among themselves. Within one study, the difference between two contacts was 1.00 eV off, which is worse than the 0.42 eV of predicting none. AlGaN₂, BN, most compounds and interface energies are unchecked. That comparison came before the search was made to favour stoichiometric faces, and a rerun of most of its cases was still worse than predicting none. The calculated gaps of GaN and AlN are 3.15 and 5.61 eV, against a measured 3.43 (Liu et al., MRS Proceedings) and 6.02 (Physical Review B 82, 075208, 2010). So these values are this method's, and aren't known to be a real contact's.", "properties": {}}, "notes": ["with one cell, the barrier is that of the arrangement found, and another search could give a different one", "on this polar face the barrier is rough, as the potential's slope in the semiconductor's middle is followed in a straight line to the face", "every interface is clean and at 0 K; the search lets the outer 3 to 4 Å of each crystal mix, which for a reactive metal can take up most or all of the contact, as that may be only 11 Å thick", "the search is short and can miss the lowest arrangement, and the barriers have no image lowering or band bending", "the k-mesh is shifted to leave out the zone's centre, so states at a band's very edge aren't sampled; a negative barrier means that the Fermi level lies in the band, and its size is rough", "VASP supplied the band edges' small steps from the k-mesh to the true extrema, and the spin–orbit shift", "in choosing the cells, any more or less N than a stoichiometric face has was priced at whichever end of the semiconductor's range of chemical potentials favours it least", "the search could add or remove outer atoms, so the element that meets the contact needn't be the one that usually ends this face"], "caution": "Some of these results are doubtful; see the notes after them.", "electron_barrier_eV": 0.21, "hole_barrier_eV": 2.94, "hse06_band_gap_eV": 3.15, "interface_energy_J_per_m2": 0.22, "interface_energy_with_no_reservoir_J_per_m2": 0.61, "values_are": "means over the cells", "cells_without_a_result": 0, "barrier_standard_error_eV": 0.27, "barrier_standard_error_is": "from the 0.27 eV by which such a contact's cells usually scatter", "chemical_potentials_against_the_elements_eV": {"Ga": -0.65, "N": -0.65, "Y": -0.34, "Ag": -0.34}, "cells": [{"contact_face": "(111)", "contact_strains_percent": [-5.0, -5.0], "area_angstrom2": 61.6, "formula": "Ag16Ga56N59Y19", "electron_barrier_eV": 0.21, "hole_barrier_eV": 2.94, "interface_energy_J_per_m2": 0.22, "rough_electron_barrier_at_the_opposite_face_eV": 1.06, "depth_of_the_deepest_atom_whose_bonding_differs_from_the_bulks_angstrom": 5.2, "k_mesh": [4, 4, 1], "largest_force_eV_per_angstrom": 0.083, "relaxation_settled": true, "thickest_mixed_layer_angstrom": 1.2, "contact_atoms": 35, "contact_atoms_over_3.6_angstrom_from_the_semiconductors": 23, "structure_from_the_learned_potential": {"lattice_angstrom": [[6.377, 5.523, 0.0], [-7.971, 2.761, 0.0], [0.537, 0.401, 35.806]], "species": ["Ag", "Y", "Y", "Ag", "Ag", "Y", "N", "N", "Y", "Y", "N", "Y", "Ga", "N", "Ga", "N", "Ga", "N", "N", "N", "Ga", "N", "Ga", "N", "Ga", "Ga", "Ga", "Ga", "Ga", "Ga", "Ga", "Ga", "Ga", "N", "N", "N", "N", "N", "N", "N", "Ga", "Ga", "Ga", "Ga", "Ga", "Ga", "Ga", "N", "N", "N", "N", "N", "N", "N", "Ga", "Ga", "Ga", "Ga", "Ga", "Ga", "Ga", "N", "N", "N", "N", "N", "N", "N", "Ga", "Ga", "Ga", "Ga", "Ga", "Ga", "Ga", "N", "N", "N", "N", "N", "N", "N", "Ga", "Ga", "Ga", "Ga", "Ga", "Ga", "Ga", "N", "N", "N", "N", "N", "N", "N", "Ga", "Ga", "Ga", "Ga", "Ga", "Ga", "Ga", "N", "N", "N", "N", "N", "N", "N", "Ga", "Ga", "Ga", "Ga", "Ga", "Ga", "Ga", "N", "N", "N", "N", "N", "N", "N", "Y", "Y", "Y", "Y", "Ag", "Ag", "Ag", "Ag", "Y", "Y", "Y", "Ag", "Ag", "Ag", "Y", "Y", "Y", "Ag", "Ag", "Ag", "Y", "Y", "Y", "Ag", "Ag", "Ag"], "cartesian_positions_angstrom": [[-2.49, 6.645, -14.05], [-4.143, 2.676, -13.204], [0.792, 3.046, -12.432], [-7.292, 2.706, -12.248], [3.453, 4.624, -12.312], [-2.279, 5.232, -11.22], [-3.535, 3.215, -11.176], [-0.446, 3.926, -10.66], [1.088, 5.733, -10.686], [-1.938, 1.92, -10.518], [-0.378, 7.238, -10.193], [-5.396, 3.532, -9.94], [3.291, 3.881, -9.685], [-2.985, 5.772, -9.14], [-0.022, 3.731, -8.644], [1.678, 2.748, -9.14], [-1.332, 6.815, -8.558], [3.086, 5.92, -9.298], [0.108, 5.546, -7.7], [-1.605, 2.856, -7.749], [-3.108, 4.359, -7.709], [-4.807, 3.013, -7.615], [1.848, 6.516, -7.788], [-0.094, 0.139, -7.506], [-1.938, 0.833, -7.677], [-6.506, 4.352, -7.497], [-4.781, 2.799, -5.5], [-3.196, 5.491, -5.579], [-1.565, 2.8, -5.542], [-0.022, 5.518, -5.613], [-0.008, -0.033, -5.498], [1.598, 2.773, -5.48], [3.193, 5.563, -5.552], [-6.384, 3.635, -4.828], [3.2, 3.713, -4.888], [-3.175, 3.633, -4.847], [-1.599, 6.418, -4.909], [-1.568, 0.958, -4.886], [-0.003, 3.716, -4.898], [1.558, 6.455, -4.929], [-6.377, 3.682, -2.917], [3.188, 3.682, -2.917], [-3.188, 3.682, -2.917], [-1.594, 6.443, -2.917], [-1.594, 0.92, -2.917], [0.0, 3.682, -2.917], [1.594, 6.443, -2.917], [-4.783, 2.761, -2.277], [-3.188, 5.522, -2.277], [-1.594, 2.761, -2.277], [0.0, 5.522, -2.277], [0.0, 0.0, -2.277], [1.594, 2.761, -2.277], [3.188, 5.522, -2.277], [-4.783, 2.761, -0.32], [-3.188, 5.522, -0.32], [-1.594, 2.761, -0.32], [0.0, 5.522, -0.32], [0.0, 0.0, -0.32], [1.594, 2.761, -0.32], [3.188, 5.522, -0.32], [-6.377, 3.682, 0.32], [3.188, 3.682, 0.32], [-3.188, 3.682, 0.32], [-1.594, 6.443, 0.32], [-1.594, 0.92, 0.32], [0.0, 3.682, 0.32], [1.594, 6.443, 0.32], [-6.377, 3.682, 2.277], [3.188, 3.682, 2.277], [-3.188, 3.682, 2.277], [-1.594, 6.443, 2.277], [-1.594, 0.92, 2.277], [0.0, 3.682, 2.277], [1.594, 6.443, 2.277], [-4.783, 2.761, 2.917], [-3.188, 5.522, 2.917], [-1.594, 2.761, 2.917], [0.0, 5.522, 2.917], [0.0, 0.0, 2.917], [1.594, 2.761, 2.917], [3.188, 5.522, 2.917], [-4.779, 2.768, 4.858], [-3.193, 5.521, 4.857], [-1.591, 2.768, 4.859], [-0.002, 5.524, 4.857], [0.007, 0.004, 4.859], [1.593, 2.763, 4.856], [3.187, 5.526, 4.86], [-6.37, 3.689, 5.526], [3.183, 3.68, 5.515], [-3.185, 3.683, 5.525], [-1.601, 6.442, 5.508], [-1.59, 0.924, 5.501], [0.004, 3.684, 5.522], [1.587, 6.45, 5.509], [-1.616, 6.439, 7.434], [-1.577, 0.926, 7.425], [3.171, 3.68, 7.444], [1.575, 6.464, 7.439], [0.007, 3.688, 7.456], [-6.348, 3.692, 7.463], [-3.186, 3.677, 7.463], [3.185, 5.535, 8.042], [-7.95, 2.757, 8.079], [-0.024, 5.532, 8.102], [-3.213, 5.525, 8.123], [-1.578, 2.76, 8.11], [1.587, 2.772, 8.168], [-4.768, 2.762, 8.145], [3.188, 5.589, 9.932], [-7.886, 2.784, 9.984], [-0.091, 5.584, 10.013], [-3.262, 5.496, 10.043], [-1.551, 2.689, 10.029], [1.589, 2.745, 10.109], [-4.722, 2.728, 10.099], [-1.559, 0.863, 10.675], [1.568, 6.402, 10.719], [-1.678, 6.434, 10.8], [-3.133, 3.666, 10.766], [3.171, 3.784, 10.832], [-6.328, 3.669, 10.764], [-0.036, 3.751, 10.882], [1.57, 4.78, 12.284], [4.951, 4.793, 12.277], [-1.85, 4.11, 12.565], [-5.971, 3.489, 13.018], [3.334, 5.43, 14.724], [-4.224, 5.337, 14.527], [-0.654, 1.565, 14.502], [0.713, 6.547, 14.744], [1.005, 3.757, 15.751], [-2.035, 6.956, 15.737], [-3.214, 2.694, 15.738], [3.343, 5.369, 17.521], [-1.38, 4.509, 17.56], [-6.2, 3.569, 16.07], [-4.333, 5.144, 17.923], [-0.658, 1.593, 17.977], [0.712, 6.734, 18.059], [-3.35, 2.726, 19.314], [-2.164, 7.039, 18.95], [1.315, 3.754, 18.983], [3.335, 5.517, 20.552], [-1.063, 4.415, 20.516], [-6.493, 3.655, 20.601], [-4.061, 5.407, 20.902], [-0.946, 1.705, 22.2], [0.802, 6.324, 22.01]]}, "structure_relaxed_in_r2scan": {"lattice_angstrom": [[6.377, 5.523, 0.0], [-7.971, 2.761, 0.0], [0.544, 0.305, 35.753]], "species": ["Ag", "Y", "Y", "Ag", "Ag", "Y", "N", "N", "Y", "Y", "N", "Y", "Ga", "N", "Ga", "N", "Ga", "N", "N", "N", "Ga", "N", "Ga", "N", "Ga", "Ga", "Ga", "Ga", "Ga", "Ga", "Ga", "Ga", "Ga", "N", "N", "N", "N", "N", "N", "N", "Ga", "Ga", "Ga", "Ga", "Ga", "Ga", "Ga", "N", "N", "N", "N", "N", "N", "N", "Ga", "Ga", "Ga", "Ga", "Ga", "Ga", "Ga", "N", "N", "N", "N", "N", "N", "N", "Ga", "Ga", "Ga", "Ga", "Ga", "Ga", "Ga", "N", "N", "N", "N", "N", "N", "N", "Ga", "Ga", "Ga", "Ga", "Ga", "Ga", "Ga", "N", "N", "N", "N", "N", "N", "N", "Ga", "Ga", "Ga", "Ga", "Ga", "Ga", "Ga", "N", "N", "N", "N", "N", "N", "N", "Ga", "Ga", "Ga", "Ga", "Ga", "Ga", "Ga", "N", "N", "N", "N", "N", "N", "N", "Y", "Y", "Y", "Y", "Ag", "Ag", "Ag", "Ag", "Y", "Y", "Y", "Ag", "Ag", "Ag", "Y", "Y", "Y", "Ag", "Ag", "Ag", "Y", "Y", "Y", "Ag", "Ag", "Ag"], "cartesian_positions_angstrom": [[-2.542, 6.627, -14.028], [-4.157, 2.654, -13.228], [0.727, 3.068, -12.487], [-7.299, 2.656, -12.251], [3.429, 4.581, -12.272], [-2.349, 5.208, -11.221], [-3.56, 3.216, -11.195], [-0.485, 3.954, -10.664], [1.043, 5.765, -10.79], [-1.961, 1.926, -10.545], [-0.328, 7.264, -10.084], [-5.465, 3.598, -10.039], [3.25, 3.897, -9.685], [-3.014, 5.779, -9.125], [-0.062, 3.753, -8.654], [1.606, 2.732, -9.115], [-1.371, 6.812, -8.528], [3.035, 5.955, -9.28], [0.074, 5.56, -7.651], [-1.656, 2.874, -7.738], [-3.142, 4.356, -7.723], [-4.833, 3.047, -7.605], [1.708, 6.616, -7.938], [-0.132, 0.166, -7.495], [-2.002, 0.835, -7.684], [-6.541, 4.337, -7.522], [-4.783, 2.802, -5.502], [-3.204, 5.494, -5.587], [-1.567, 2.807, -5.562], [-0.022, 5.516, -5.61], [-0.017, -0.02, -5.498], [1.594, 2.769, -5.506], [3.204, 5.569, -5.557], [-6.383, 3.634, -4.81], [3.192, 3.717, -4.881], [-3.176, 3.634, -4.833], [-1.602, 6.425, -4.898], [-1.562, 0.97, -4.852], [-0.002, 3.714, -4.885], [1.565, 6.453, -4.919], [-6.377, 3.682, -2.917], [3.188, 3.682, -2.917], [-3.188, 3.682, -2.917], [-1.594, 6.443, -2.917], [-1.594, 0.92, -2.917], [0.0, 3.682, -2.917], [1.594, 6.443, -2.917], [-4.783, 2.761, -2.277], [-3.188, 5.522, -2.277], [-1.594, 2.761, -2.277], [0.0, 5.522, -2.277], [0.0, 0.0, -2.277], [1.594, 2.761, -2.277], [3.188, 5.522, -2.277], [-4.783, 2.761, -0.32], [-3.188, 5.522, -0.32], [-1.594, 2.761, -0.32], [0.0, 5.522, -0.32], [0.0, 0.0, -0.32], [1.594, 2.761, -0.32], [3.188, 5.522, -0.32], [-6.377, 3.682, 0.32], [3.188, 3.682, 0.32], [-3.188, 3.682, 0.32], [-1.594, 6.443, 0.32], [-1.594, 0.92, 0.32], [0.0, 3.682, 0.32], [1.594, 6.443, 0.32], [-6.377, 3.682, 2.277], [3.188, 3.682, 2.277], [-3.188, 3.682, 2.277], [-1.594, 6.443, 2.277], [-1.594, 0.92, 2.277], [0.0, 3.682, 2.277], [1.594, 6.443, 2.277], [-4.783, 2.761, 2.917], [-3.188, 5.522, 2.917], [-1.594, 2.761, 2.917], [0.0, 5.522, 2.917], [0.0, 0.0, 2.917], [1.594, 2.761, 2.917], [3.188, 5.522, 2.917], [-4.778, 2.765, 4.866], [-3.193, 5.519, 4.865], [-1.591, 2.766, 4.866], [-0.002, 5.523, 4.866], [0.008, 0.002, 4.866], [1.594, 2.761, 4.862], [3.186, 5.524, 4.869], [-6.368, 3.688, 5.517], [3.184, 3.679, 5.508], [-3.184, 3.681, 5.52], [-1.602, 6.442, 5.501], [-1.589, 0.923, 5.493], [0.005, 3.682, 5.515], [1.588, 6.449, 5.505], [-1.616, 6.437, 7.444], [-1.576, 0.925, 7.433], [3.174, 3.676, 7.454], [1.578, 6.463, 7.454], [0.008, 3.685, 7.464], [-6.343, 3.69, 7.47], [-3.186, 3.675, 7.476], [3.188, 5.531, 8.025], [-7.947, 2.76, 8.056], [-0.021, 5.529, 8.082], [-3.212, 5.522, 8.106], [-1.576, 2.757, 8.097], [1.59, 2.768, 8.153], [-4.768, 2.762, 8.141], [3.195, 5.582, 9.938], [-7.888, 2.785, 9.98], [-0.091, 5.581, 10.018], [-3.25, 5.492, 10.059], [-1.549, 2.697, 10.04], [1.592, 2.744, 10.122], [-4.724, 2.732, 10.137], [-1.554, 0.864, 10.65], [1.574, 6.395, 10.681], [-1.676, 6.456, 10.732], [-3.116, 3.665, 10.757], [3.173, 3.785, 10.799], [-6.334, 3.67, 10.765], [-0.027, 3.754, 10.838], [1.553, 4.794, 12.314], [4.987, 4.784, 12.319], [-1.857, 3.981, 12.662], [-6.057, 3.521, 13.071], [3.299, 5.396, 14.717], [-4.237, 5.311, 14.469], [-0.702, 1.528, 14.507], [0.657, 6.506, 14.701], [0.985, 3.693, 15.728], [-2.058, 6.876, 15.702], [-3.301, 2.642, 15.72], [3.31, 5.273, 17.506], [-1.431, 4.425, 17.502], [-6.226, 3.504, 16.112], [-4.372, 5.082, 17.927], [-0.73, 1.517, 17.958], [0.693, 6.611, 18.068], [-3.393, 2.643, 19.262], [-2.186, 6.966, 18.896], [1.291, 3.639, 19.036], [3.306, 5.441, 20.51], [-1.137, 4.293, 20.464], [-6.533, 3.525, 20.584], [-4.142, 5.327, 20.909], [-0.98, 1.556, 22.187], [0.742, 6.232, 21.926]]}}], "notes_on_the_results": {"notes": ["at electron barriers under 0.29 eV the Fermi level is inside r²SCAN's own conduction band, whose electrons may hold the barrier up", "the search could add or remove atoms at the chemical potentials given, as if from a reservoir, and the interface energy includes what that gained; had the two crystals been their only source, with pure elements left over, the same cells would give 0.61 J/m², or less if those elements reacted in turn"]}, "run_times": ["structure search with the learned potential PET-MAD (150 atoms): 1,184 s on 16 vCPUs (AMD EPYC).", "r²SCAN relaxation in our DFT code (150 atoms): 429 s on 16 vCPUs (AMD EPYC).", "r²SCAN single point in our DFT code (150 atoms): 1,220 s on 16 vCPUs (AMD EPYC)."]}